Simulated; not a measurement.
{"film": "ZrSi2", "face": "ZrSi₂(021)", "precursor": "ZrCpCl3", "co_reactants": ["SiH3CH3"], "abbreviations": {"CpH": "cyclopentadiene, C5H6", "Cp": "cyclopentadienyl, C5H5"}, "about": "A calculated cycle of thermal atomic layer deposition (ALD), in growth on one face of the film itself, so it says nothing of nucleation on another material. Its values are calculated, and use a measurement only where they say so. The precursor and the process may never have been tried, and volatility wasn't calculated. * marks an adsorbed species, (g) a gas and (s) a solid. Formulas show which atoms are joined, and no multiple bonds.", "caveat": "In rev-vdW-DF2's tests of this slab with Cl, CO and an adatom, a finer k-mesh than the energies' moved an energy of adsorption by up to 0.02 eV (1.3%), a wider cell (where the site was the same) by 0.03 eV (2.3%), and more held layers by 0.10 eV (7.1%), where the percentages are of those energies' mean size. By rev-vdW-DF2's static energies this ending would take up more Si even at the film's Si-poor limit, so a lone fragment here binds to a face that would probably be partly covered.", "series": ["Thermal ALD on ZrSi₂(021) with SiH3CH3, in which the metal's precursor changes", "Thermal ALD on ZrSi₂(021) from ZrCpCl3, in which the co-reactant changes", "Thermal ALD from ZrCpCl3 and SiH3CH3, in which the film or its face changes"], "conditions": "ZrCpCl3 at 10 Pa for 2 s, then SiH3CH3 at 100 Pa for 10 s, each followed by 5 s in vacuum.", "method": {"slab": "The slab was cut from the crystal at rev-vdW-DF2's lattice (a = 3.698, b = 14.789, c = 3.674 Å), and is 8.9 Å thick, with its lowest 56% of atoms held and Si outermost. In rev-vdW-DF2 it had the lowest surface energy, by only 2.8%, of 36 endings of 9 low-index faces that aren't polar, each in its smallest cell, at chemical potentials midway between those of the film's equilibria with its two neighbouring solids.", "dft": "Plane-wave PAW DFT in our DFT code. Each adsorbed fragment and each step was calculated alone on a slab about 11 to 14 Å wide. Learned potentials proposed poses and paths, and rev-vdW-DF2 gave the structures and the adsorbates' harmonic vibrations. r²SCAN+rVV10, optB88-vdW and RPBE are single points on those. optB88-vdW is close kin to rev-vdW-DF2, so their agreement shows little. RPBE has no dispersion, and can leave a molecule unbound on those structures, which acts as a false barrier to its landing, so its kinetics means little for bulky precursors.", "network": "The steps were listed by rule: the loss of each ligand, the scissions of small fragments, chosen transfers of H and of ligands, and the ways to volatile products. A step outside that list may be faster. A metal complex or silane that any of our cycles doses is taken only in the pose in which it lands, even where a step makes it on the face. Some have a form that is lower by 0.2 to about 2 eV, so such a step can be far too slow. A larger ligand breaks down only by the one or two routes that a rough search with the learned potential PET-MAD found easiest, and takes H in one order. That choice matters: for one Ru precursor, adding other cycles' carbon fragments cut the growth 7 to 600 times, and the precursor's own deposition thousands of times.", "rates": "Harmonic transition-state theory, on the adsorbates' own modes less a saddle's lowest, with those under 50 cm⁻¹ raised to that, and ideal gases with their full entropy. There's no tunnelling, and equivalent paths count once. Diffusion and a molecule's landing in its adsorbed state are assumed to have no barrier. An atom joins or leaves a solid, with no barrier, as a bare adatom. On a flat face a lone one usually lies well above the solid, so the last ligand may leave more easily at a real step or island. A metal atom can also do so with one of the face's O, as at a kink, and in a further run with one halogen. Either can give etching, which may or may not be real. Where DFT's layers of a compound film's own elements, or of Al or Zn, gather into islands, atoms also pass straight between those and the solids, which can speed etching as well as growth, though a step's values are a lone adatom's. Other atoms first have to leave theirs.", "simulation": "Our own mean-field rate equations, with 15 sites a nm² and nothing fitted to measurements, ran from the clean face for up to 100 cycles. Residues can go on building up for thousands, so even a growth that isn't marked as still changing may later fall, or stop. By-products never return, one with a metal, Si or B but no C or H leaves no faster than its vapour pressure in that functional allows (where it isn't also a reactant, and the calculated solids and 100 Pa of O2 can make it up; RPBE's is often many powers of ten above the others', and can give false etching), and the face keeps its structure. In a cycle, residues stay on top and block the face, and a solid that their chemical potentials favour is only noted. The precursor was also run by itself, on the steps that all its cycles on this face share, and once more with its metal's carbides, nitrides, oxides and phosphides free to grow and one atomic layer of the film within reach. Any carbon of its own can also become graphite, with no barrier, in a third such run, and in no other. In those three its own O, and its N except on a nitride, are crowded as its other fragments are. No other solid has a surface of its own, so the model can miss the growth of an oxide that ends a real window. The cycles ended sooner only where they repeated exactly, or were very slow to integrate. Any others are marked as still changing if their deposit varied by over 5% plus 0.005 atoms a nm² in the last 30, unless they swing. A swing's mean can depend on the time steps. The metal and each calculated compound of the film's two elements can grow, with no barrier to nucleation or to mixing, though a bare metal atom reaches a compound only through its pure solid, and one atomic layer of the earlier film can react in each cycle, or in the whole of a reactant's run by itself. Many windows rest on that depth. Si or B that nothing takes up stays adsorbed, so its dose limits itself by assumption. Bare foreign adatoms that are under 1e-20 a site name no solid, unless the face also holds islands of them, or bare carbon chains.", "crowding": "A fragment's binding weakens as in DFT's layers of it, or of one with the same two or more atoms other than H, and steeply beyond the densest, which a small cell can make too sharp for a large ligand. Any other, and NH3, is raised by the layer's spreading pressure times its van der Waals footprint, and if it's volatile by at most its binding. Any attraction in DFT's layers is left out, unless single atoms gather into islands. A gas with a calculated vapour pressure counts as volatile above 1e-4 Pa, a sharp switch that can itself start or stop the growth. Only this cycle's own layers lend their curves, so another cycle on this face may crowd the same fragment differently. A molecule that may lie on top of the layer takes almost no room, so one that evaporates slowly can pile up past a layer. A metal complex's saddle is raised as its reactants are, and any other by the mean of its two sides. There are no hydrogen bonds between unlike species, so NH3 and H2O are hindered too much. In 5678 of our rev-vdW-DF2 calculations of a fragment or a saddle in a layer of another, made after this rule was chosen, the mean rise was 0.52 eV, and 0.80 eV by this rule, whose mean error was 0.50 eV (77% of the rises' mean size). 40% of those layers were of O, CO, Cl or F, and 75% on pure metals. A full layer can jam, since a step's products need their whole size in it, which can give a false lack of growth. Growth can be very sensitive to those sizes: making one residue 7% smaller cut one cycle's a hundredfold, and giving fragments that differ only in H their own sizes, in place of one, moved some onsets by over 200 K, in several functionals alike. The model also assumes that H crowds only H, that bare metal atoms crowd only each other, that a co-reactant's own O, N, halogen, Si, B, Al or Zn species crowd only each other (but for O beside a halide or oxide precursor), and that all the rest crowd each other. In DFT's layers those groups do crowd each other. The assumption stands in for a real layer's defects and for reactions on top of it, so the groups' amounts can add up to more than a real face holds. One further run has a single group. Where a layer was calculated in two cells, and its lone fragment binds more strongly in the wider one than in the narrower, that gain is left out, as is any smaller repulsion."}, "checks_against_measurements": ["This model missed our pass mark against published processes (70% of each outcome right, and temperatures within 50 K, better than guessing their median and 75% in order). So did an earlier version, whose cases guided its changes. It ran at its own doses, on flat faces, and is fitted to no case, but wasn't built blind to any. Growth counted, self-limited or not, at any temperature that the paper tried, unless one foreign solid stayed favoured. The figures are rev-vdW-DF2's. Its new cases are too few for a pass. Of 6 processes that grew the metal, it grew it in 3, but all of those are just old cases with one more dose. In 6 that grew an oxide or a nitride, it grew no metal, but nothing else either. For 7 precursors, its temperatures of decomposition were a mean 219 K from the published ones (42% of the absolute temperature; +162 K with its sign), or 120 K (23%; +40 K) if their carbon can become graphite, against 85 K for guessing their median. Many of the published ones are only upper bounds, and one is disputed. On the old cases, which are no test of the changes, it grew the metal in 19 of the 24 that did (RPBE in 4, and rev-vdW-DF2 in 2 if every adsorbate crowds every other), and wrongly in 3 of the 11 that didn't. It was off by 78 K (16%; +58 K) in 18 lowest reported temperatures of growth, against 47 K for guessing, and by 267 K (50%; +255 K) in 8 of decomposition, or 126 K (24%; +37 K) with graphite, against 86 K. Temperatures outside 50 to 650 °C count as those ends, and without graphite 9 of the 15 precursors didn't decompose below 650 °C. Most of the processes that grew the metal burn the ligands of Ru, Rh or Ir, and none confirms the model's growth from a chloride, or of a silicide or an aluminide.", "The model also missed our pass mark on published processes for Co, Cu, Ni, Pt, W and four nitrides, with no silicide or aluminide among them. They were listed beforehand, but the model was then changed after runs on closely related cycles, and a few weren't calculated. In rev-vdW-DF2 it grew the metal in 13 of 15 that did (7 if every adsorbate crowds every other, and 4 in RPBE), though two of those were only a Cu precursor's own decomposition. The count stayed at 13 until more of nitrogen's steps were added, which made it 14, but that came after these results had been seen, so the gain is no test. It grew the metal in just 2 of 12 more that had been set aside as poorer tests. It grew a conducting nitride in 2 of 10 that did, and only from 450 °C. Of 28 that gave an oxide, another nitride or nothing, it wrongly grew the conductor in 11 (4 with that crowding), and nothing in 14. With O₂ or O₃ as the only co-reactant, all 12 processes of Co, Cu, Ni and W really gave oxides, but it gave the metal in 7. It was off by a mean 122 K (23% of the absolute temperature; +89 K with its sign) in 11 lowest reported temperatures of growth, most of all on the nitrides, against 79 K for guessing their median. In 11 temperatures of decomposition, many only bounds and none on Cu or Ni, it was off by 264 K (51%; +264 K), or 135 K (26%; +84 K) with graphite, against 66 K. Those figures count as 650 °C the 2 that didn't grow below that, and the 7 that didn't decompose (1 with graphite).", "Against the tabulated enthalpies of 26 whole reactions of 12 precursors (halides, carbonyls and RuO₄), for each molecule of precursor, the mean absolute error was 1.57 eV (47% of the mean size) in rev-vdW-DF2, 1.59 (47%) in r²SCAN+rVV10, 1.94 (57%) in optB88-vdW and 1.76 (52%) in RPBE. Every one was too far uphill in every method, so the methods' spread doesn't show this error. VASP repeated three of them in all but RPBE, and was a further 0.05 to 0.36 eV uphill (2% to 13% of the error). In rev-vdW-DF2, 93 differences between them of over 0.3 eV (5.1 on average) were 15% off, and 95% had the right sign. So rev-vdW-DF2 missed our pass mark (0.5 eV and 15%). For 3 that burn two precursors' ligands, the mean absolute error was 5.53 eV (8.9% of the mean size) in rev-vdW-DF2, 4.46 (7.1%) in r²SCAN+rVV10, 5.67 (9.1%) in optB88-vdW and 4.88 (7.8%) in RPBE. So rev-vdW-DF2 missed our pass mark (the same).", "Against 15 barriers of small molecules on Ru, Rh, Ir and NiAl, derived from measurements (three are those of functionals that match molecular beams, one of them RPBE), the mean absolute error was 0.41 eV (46% of the mean size) in rev-vdW-DF2, 0.50 (55%) in r²SCAN+rVV10, 0.35 (39%) in optB88-vdW and 0.16 (18%) in RPBE. On average rev-vdW-DF2 put the 7 from the gas 0.56 eV (77%) too low, the 5 splittings on the surface 0.29 eV (31%) too low and the 3 recombinations 0.28 eV (22%) too high. In rev-vdW-DF2, 29 differences between them of over 0.2 eV (0.87 on average) were 58% off, and 86% had the right sign. So rev-vdW-DF2 missed our pass mark (0.2 eV and 25%, with differences under 50% off and 85% right in sign). RPBE met it. Trends between faces are barely tested. No measured case had a halogen, a precursor or a large ligand, or was on Mo or a silicide.", "Against 9 binding energies of H, O and small molecules on Ru, Rh and Ir, derived from measurements, the mean absolute error was 0.33 eV (29% of the mean size) in rev-vdW-DF2, 0.49 (43%) in r²SCAN+rVV10, 0.33 (29%) in optB88-vdW and 0.29 (25%) in RPBE. In rev-vdW-DF2, all of them were too strong. RPBE's error is mostly that of NH₃ and two alkanes, which it binds too weakly or not at all. In rev-vdW-DF2, 7 differences between them of over 0.2 eV (0.61 on average) were 25% off, and 100% had the right sign. So rev-vdW-DF2 missed our pass mark (0.2 eV and 25%, with differences under 50% off and 85% right in sign). Trends between faces are barely tested. No measured case had a halogen, a precursor or a large ligand, or was on Mo or a compound."], "this_network": {"fragments": 85, "steps": {"with a saddle": 119, "with no saddle on their lowest proposed path": 1, "with an estimated top": 1, "dropped, since a fragment of theirs falls apart by itself": 1}, "layers": 14}, "how_steps_are_given": "Each functional's list is the reaction energy and the barrier (electronic, in eV), and log10 of the rate constant per second at 200, 300 and 400 °C. All are for the bare face, and count from reactants that lie apart, so crowding changes them. A rate is the constant times each reactant's coverage, and a landing's is for one site at its dose's pressure. The bonds and the prefactor are rev-vdW-DF2's, and the prefactor goes with the electronic barrier at 300 °C. The lists of fastest steps rank only scissions, chosen transfers and desorption, and not additions or most other reverse steps, which may be faster.", "cycle": {"simulation": "rev-vdW-DF2's at 400 °C", "outcome": "no growth of ZrSi2, with solid C favoured", "route": "A closed route for one unit of film, which doesn't run at any useful rate. It's pieced together from the commonest steps in any of that simulation's cycles, with a preference for taking up a co-reactant and for ordinary by-products.", "net": {"reaction": "ZrCpCl3(g) + 2 SiH3CH3(g) → ZrSi2(s) + CpH(g) + 2 CH4(g) + 3 HCl(g)", "electronic energy, and free energy at 200, 300 and 400 °C with each gas at 1 bar, in eV": {"rev-vdW-DF2": [2.68, 1.15, 0.82, 0.5], "r²SCAN+rVV10": [3.06, 1.54, 1.21, 0.89], "optB88-vdW": [3.22, 1.7, 1.37, 1.04], "RPBE": [2.74, 1.22, 0.89, 0.56]}, "agreement": "The functionals agree on the sign at 300 °C, where they differ by up to 0.55 eV, or 51% of its mean size."}, "doses": [{"dose": "ZrCpCl3", "sum": "ZrCpCl3(g) + 4 CHCC* + 2 Si* → ZrSi2(s) + CpH(g) + 4 CCC* + 3 HCl(g)", "steps": [{"step": "ZrCpCl3(g) → ZrCpCl3*", "rev-vdW-DF2": [-1.55, 0.0, 3.7, 3.7, 3.6], "r²SCAN+rVV10": [-1.54, 0.0, 3.7, 3.7, 3.6], "optB88-vdW": [-1.6, 0.0, 3.7, 3.7, 3.6], "RPBE": [0.1, 0.1, -3.5, -3.0, -2.7]}, {"step": "ZrCpCl3* → ZrCpCl2* + Cl*", "rev-vdW-DF2": [-1.04, 0.13, 11.3, 11.6, 11.8], "r²SCAN+rVV10": [-1.14, 0.12, 11.5, 11.7, 11.9], "optB88-vdW": [-0.93, 0.16, 11.0, 11.3, 11.6], "RPBE": [-0.81, 0.16, 11.0, 11.3, 11.5], "bonds_at_the_saddle": "Zr–Cl 2.92 Å", "log10_prefactor": 12.8}, {"step": "ZrCpCl2* → ZrCpCl* + Cl*", "rev-vdW-DF2": [0.08, 0.78, 4.5, 6.0, 7.0], "r²SCAN+rVV10": [0.02, 0.9, 3.3, 4.9, 6.1], "optB88-vdW": [0.16, 0.81, 4.2, 5.7, 6.8], "RPBE": [0.0, 0.8, 4.4, 5.8, 6.9], "bonds_at_the_saddle": "Zr–Cl 3.54 Å", "log10_prefactor": 12.8}, {"step": "ZrCpCl* → ZrCl* + (Cp)*", "note": "Its top is the highest of several saddles.", "rev-vdW-DF2": [1.06, 1.75, -4.3, -1.1, 1.1], "r²SCAN+rVV10": [1.1, 1.87, -5.6, -2.2, 0.2], "optB88-vdW": [1.05, 1.71, -3.9, -0.8, 1.4], "RPBE": [1.04, 1.67, -3.5, -0.4, 1.7], "bonds_at_the_saddle": "Zr–C 2.59 Å", "log10_prefactor": 14.3}, {"step": "CHCC* → CCC* + H*", "times": "4", "rev-vdW-DF2": [0.41, 1.41, -0.7, 1.7, 3.4], "r²SCAN+rVV10": [0.39, 1.49, -1.5, 1.1, 2.9], "optB88-vdW": [0.4, 1.45, -1.1, 1.4, 3.2], "RPBE": [0.48, 1.47, -1.3, 1.2, 3.0], "bonds_at_the_saddle": "C–H 1.51 Å", "log10_prefactor": 14.1}, {"step": "(Cp)* + H* → CpH*", "rev-vdW-DF2": [0.04, 1.05, 2.2, 4.1, 5.4], "r²SCAN+rVV10": [0.0, 1.12, 1.5, 3.5, 4.9], "optB88-vdW": [0.07, 1.1, 1.7, 3.7, 5.0], "RPBE": [0.11, 1.02, 2.6, 4.4, 5.6], "bonds_at_the_saddle": "C–H 1.41 Å", "log10_prefactor": 13.3}, {"step": "CpH* → CpH(g)", "rev-vdW-DF2": [1.49, 1.49, 2.8, 5.4, 7.3], "r²SCAN+rVV10": [1.72, 1.72, 0.3, 3.4, 5.5], "optB88-vdW": [1.44, 1.44, 3.3, 5.8, 7.6], "RPBE": [0.26, 0.26, 13.0, 13.1, 13.1], "log10_prefactor": 18.5}, {"step": "ZrCl* → Zr* + Cl*", "rev-vdW-DF2": [0.65, 1.32, -1.9, 0.5, 2.3], "r²SCAN+rVV10": [0.66, 1.5, -3.7, -1.0, 1.0], "optB88-vdW": [0.72, 1.37, -2.4, 0.1, 1.9], "RPBE": [0.89, 1.64, -5.3, -2.2, -0.1], "bonds_at_the_saddle": "Zr–Cl 3.28 Å", "log10_prefactor": 12.2}, {"step": "Cl* + H* → HCl*", "times": "3", "rev-vdW-DF2": [2.0, 2.05, -7.4, -3.5, -0.8], "r²SCAN+rVV10": [2.19, 2.24, -9.5, -5.3, -2.3], "optB88-vdW": [1.99, 2.03, -7.3, -3.4, -0.7], "RPBE": [1.85, 1.85, -5.8, -2.2, 0.3], "bonds_at_the_saddle": "Cl–H 1.30 Å", "log10_prefactor": 14.5}, {"step": "HCl* → HCl(g)", "times": "3", "rev-vdW-DF2": [0.23, 0.23, 12.6, 12.9, 13.1], "r²SCAN+rVV10": [0.24, 0.24, 12.5, 12.8, 13.0], "optB88-vdW": [0.25, 0.25, 12.5, 12.8, 13.0], "RPBE": [-0.18, 0.0, 13.0, 13.1, 13.1], "log10_prefactor": 15.0}, {"step": "Zr* → Zr(s)", "reaction_energy_eV": {"rev-vdW-DF2": 0.42, "r²SCAN+rVV10": 0.54, "optB88-vdW": 0.37, "RPBE": 0.44}}, {"step": "1/2 Zr(s) + Si* → 1/2 ZrSi2(s)", "times": "2", "reaction_energy_eV": {"rev-vdW-DF2": -0.78, "r²SCAN+rVV10": -0.8, "optB88-vdW": -0.73, "RPBE": -0.72}}]}, {"dose": "SiH3CH3", "sum": "2 SiH3CH3(g) + 4 CCC* → 4 CHCC* + 2 CH4(g) + 2 Si*", "steps": [{"step": "SiH3CH3(g) → SiH3CH3*", "times": "2", "rev-vdW-DF2": [-0.47, 0.0, 5.1, 5.0, 5.0], "r²SCAN+rVV10": [-0.47, 0.0, 5.1, 5.0, 5.0], "optB88-vdW": [-0.5, 0.0, 5.1, 5.0, 5.0], "RPBE": [0.13, 0.13, 0.7, 1.1, 1.5]}, {"step": "SiH3CH3* → SiH2CH3* + H*", "times": "2", "note": "Its top is the highest of several saddles.", "rev-vdW-DF2": [-1.34, 0.22, 10.1, 10.5, 10.8], "r²SCAN+rVV10": [-1.53, 0.24, 10.0, 10.4, 10.6], "optB88-vdW": [-1.25, 0.27, 9.6, 10.1, 10.4], "RPBE": [-1.2, 0.31, 9.2, 9.7, 10.1], "bonds_at_the_saddle": "Si–H 1.53 Å", "log10_prefactor": 12.5}, {"step": "SiH2CH3* → SiHCH3* + H*", "times": "2", "rev-vdW-DF2": [-0.29, 0.46, 8.9, 9.7, 10.2], "r²SCAN+rVV10": [-0.39, 0.48, 8.8, 9.5, 10.1], "optB88-vdW": [-0.19, 0.57, 7.8, 8.7, 9.4], "RPBE": [-0.26, 0.52, 8.4, 9.2, 9.8], "bonds_at_the_saddle": "Si–H 2.18 Å", "log10_prefactor": 13.7}, {"step": "SiHCH3* → SiCH3* + H*", "times": "2", "rev-vdW-DF2": [-0.42, 0.28, 10.9, 11.4, 11.7], "r²SCAN+rVV10": [-0.46, 0.29, 10.8, 11.3, 11.6], "optB88-vdW": [-0.36, 0.31, 10.6, 11.1, 11.4], "RPBE": [-0.46, 0.27, 11.0, 11.4, 11.7], "bonds_at_the_saddle": "Si–H 2.07 Å", "log10_prefactor": 13.8}, {"step": "SiCH3* + H* → CH4* + Si*", "times": "2", "rev-vdW-DF2": [0.59, 2.4, -11.6, -7.3, -4.2], "r²SCAN+rVV10": [0.73, 2.62, -13.9, -9.1, -5.8], "optB88-vdW": [0.49, 2.48, -12.4, -7.9, -4.7], "RPBE": [0.42, 2.4, -11.6, -7.3, -4.2], "bonds_at_the_saddle": "C–Si 2.20 Å, C–H 1.43 Å", "log10_prefactor": 13.9}, {"step": "CCC* + H* → CHCC*", "times": "4", "rev-vdW-DF2": [-0.41, 1.0, 2.8, 4.6, 5.9], "r²SCAN+rVV10": [-0.39, 1.1, 1.7, 3.7, 5.1], "optB88-vdW": [-0.4, 1.05, 2.2, 4.1, 5.5], "RPBE": [-0.48, 0.99, 2.8, 4.6, 5.9], "bonds_at_the_saddle": "C–H 1.51 Å", "log10_prefactor": 13.4}, {"step": "CH4* → CH4(g)", "times": "2", "rev-vdW-DF2": [0.12, 0.12, 11.3, 11.3, 11.3], "r²SCAN+rVV10": [0.13, 0.13, 11.3, 11.3, 11.3], "optB88-vdW": [0.16, 0.16, 10.9, 11.0, 11.1], "RPBE": [-0.05, 0.0, 13.0, 12.9, 12.7], "log10_prefactor": 12.4}]}]}, "competing_reactions": {"fastest_steps_of_each_reactant_and_ligand": {"ZrCpCl3*": [{"step": "ZrCpCl3* → ZrCpCl2* + Cl*", "values": "as above"}, {"step": "ZrCpCl3* + Si* → ZrCpCl2* + SiCl*", "rev-vdW-DF2": [-0.65, 0.54, 6.5, 7.5, 8.2], "r²SCAN+rVV10": [-0.71, 0.6, 5.9, 7.0, 7.8], "optB88-vdW": [-0.5, 0.64, 5.4, 6.6, 7.5], "RPBE": [-0.66, 0.5, 7.0, 7.9, 8.6], "bonds_at_the_saddle": "Zr–Cl 2.64 Å, Cl–Si 2.46 Å", "log10_prefactor": 12.3}, {"step": "ZrCpCl3* → ZrCpCl3(g)", "rev-vdW-DF2": [1.55, 1.55, 2.5, 5.2, 7.1], "r²SCAN+rVV10": [1.54, 1.54, 2.6, 5.3, 7.1], "optB88-vdW": [1.6, 1.6, 2.1, 4.8, 6.7], "RPBE": [-0.1, 0.0, 13.0, 13.1, 13.1], "log10_prefactor": 18.9}], "SiH3CH3*": [{"step": "SiH3CH3* → SiH3CH3(g)", "rev-vdW-DF2": [0.47, 0.47, 11.1, 11.7, 12.2], "r²SCAN+rVV10": [0.47, 0.47, 11.0, 11.7, 12.2], "optB88-vdW": [0.5, 0.5, 10.7, 11.5, 12.0], "RPBE": [-0.13, 0.0, 13.0, 13.1, 13.1], "log10_prefactor": 15.9}, {"step": "SiH3CH3* → SiH2CH3* + H*", "values": "as above"}, {"step": "SiH3CH3* → SiH3* + CH3*", "rev-vdW-DF2": [-1.28, 1.01, 1.0, 2.8, 4.1], "r²SCAN+rVV10": [-1.48, 1.05, 0.6, 2.5, 3.8], "optB88-vdW": [-1.18, 1.11, -0.1, 1.9, 3.3], "RPBE": [-1.02, 1.09, 0.1, 2.1, 3.5], "bonds_at_the_saddle": "C–Si 2.24 Å", "log10_prefactor": 11.7}], "(Cp)*": [{"step": "(Cp)* → cyclo[CCHCHCHCH]* + H*", "rev-vdW-DF2": [-0.56, 1.07, 3.6, 5.3, 6.5], "r²SCAN+rVV10": [-0.57, 1.17, 2.5, 4.4, 5.7], "optB88-vdW": [-0.52, 1.09, 3.3, 5.1, 6.3], "RPBE": [-0.41, 0.96, 4.7, 6.2, 7.3], "bonds_at_the_saddle": "C–H 1.67 Å", "log10_prefactor": 14.7}]}, "the_precursor_alone": {"about": "One dose and purge of the precursor on the clean face at 400 °C, in rev-vdW-DF2's simulation.", "gases_given_off_less_taken_up_per_nm2": {"H2(g)": 4.6, "ZrCpCl3(g)": -2.6, "ZrCl4(g)": 1.9}, "left_on_each_nm2": {"Si*": 5.1, "CCC*": 2.2, "Zr(cyclo[CCHCHCHCH])*": 0.65, "C2*": 0.55, "CHCC*": 0.34, "Zr(Cp)*": 0.13}, "one_of_its_routes": "ZrCpCl3(g) → 3/4 ZrCl4(g) + 1/4 Zr(cyclo[CCHCHCHCH])* + 3/4 CCC* + 2 H2(g) + 3/4 C2*", "steps": [{"step": "ZrCpCl3(g) → ZrCpCl3*", "values": "as above"}, {"step": "ZrCpCl3* → ZrCpCl2* + Cl*", "values": "as above"}, {"step": "ZrCpCl2* → ZrCpCl* + Cl*", "values": "as above"}, {"step": "ZrCpCl* → Zr(Cp)* + Cl*", "times": "1/4", "rev-vdW-DF2": [-0.16, 0.68, 5.6, 6.9, 7.8], "r²SCAN+rVV10": [-0.2, 0.7, 5.5, 6.8, 7.7], "optB88-vdW": [-0.13, 0.67, 5.8, 7.0, 7.9], "RPBE": [-0.24, 0.46, 8.0, 8.9, 9.5], "bonds_at_the_saddle": "Zr–Cl 3.35 Å", "log10_prefactor": 12.9}, {"step": "ZrCpCl* → ZrCl* + (Cp)*", "times": "3/4", "values": "as above"}, {"step": "Zr(Cp)* → Zr(cyclo[CCHCHCHCH])* + H*", "times": "1/4", "rev-vdW-DF2": [0.34, 1.77, -5.3, -2.3, -0.1], "r²SCAN+rVV10": [0.32, 1.88, -6.6, -3.3, -1.0], "optB88-vdW": [0.43, 1.83, -6.0, -2.9, -0.6], "RPBE": [0.74, 2.05, -8.4, -4.8, -2.3], "bonds_at_the_saddle": "C–H 2.03 Å", "log10_prefactor": 13.2}, {"step": "(Cp)* → cyclo[CCHCHCHCH]* + H*", "times": "3/4", "values": "as above"}, {"step": "cyclo[CCHCHCHCH]* → CHCHCHCHC*", "times": "3/4", "rev-vdW-DF2": [0.36, 0.97, 4.4, 6.0, 7.2], "r²SCAN+rVV10": [0.25, 1.01, 4.0, 5.7, 6.9], "optB88-vdW": [0.32, 0.98, 4.3, 6.0, 7.1], "RPBE": [0.28, 1.07, 3.3, 5.1, 6.5], "bonds_at_the_saddle": "C–C 2.09 Å", "log10_prefactor": 14.6}, {"step": "CHCHCHCHC* → CHCHC* + C2H2*", "times": "3/4", "rev-vdW-DF2": [-0.56, 0.67, 5.6, 6.8, 7.6], "r²SCAN+rVV10": [-0.6, 0.74, 4.9, 6.1, 7.0], "optB88-vdW": [-0.51, 0.76, 4.7, 6.0, 6.9], "RPBE": [-0.32, 1.0, 2.1, 3.9, 5.1], "bonds_at_the_saddle": "C–C 1.97 Å", "log10_prefactor": 12.7}, {"step": "CHCHC* → CHCC* + H*", "times": "3/4", "rev-vdW-DF2": [0.22, 1.46, -0.6, 1.8, 3.6], "r²SCAN+rVV10": [0.15, 1.52, -1.3, 1.2, 3.1], "optB88-vdW": [0.23, 1.52, -1.3, 1.3, 3.1], "RPBE": [0.3, 1.57, -1.9, 0.8, 2.7], "bonds_at_the_saddle": "C–H 1.38 Å", "log10_prefactor": 14.6}, {"step": "CHCC* → CCC* + H*", "times": "3/4", "values": "as above"}, {"step": "C2H2* → CHC* + H*", "times": "3/4", "rev-vdW-DF2": [0.2, 0.86, 5.6, 6.9, 7.9], "r²SCAN+rVV10": [0.22, 1.01, 4.0, 5.6, 6.8], "optB88-vdW": [0.19, 0.92, 4.9, 6.4, 7.4], "RPBE": [0.35, 0.99, 4.2, 5.8, 6.9], "bonds_at_the_saddle": "C–H 1.53 Å", "log10_prefactor": 14.5}, {"step": "ZrCl* + Cl* → ZrCl2*", "times": "3/4", "rev-vdW-DF2": [-0.06, 0.8, 4.3, 5.8, 6.8], "r²SCAN+rVV10": [-0.02, 0.86, 3.7, 5.2, 6.4], "optB88-vdW": [-0.09, 0.76, 4.8, 6.1, 7.2], "RPBE": [-0.01, 0.59, 6.5, 7.6, 8.4], "bonds_at_the_saddle": "Zr–Cl 3.57 Å", "log10_prefactor": 12.8}, {"step": "ZrCl2* + Cl* → ZrCl3*", "times": "3/4", "rev-vdW-DF2": [0.0, 0.9, 3.4, 5.0, 6.2], "r²SCAN+rVV10": [0.05, 1.07, 1.5, 3.5, 4.9], "optB88-vdW": [-0.07, 0.87, 3.6, 5.2, 6.4], "RPBE": [0.04, 0.98, 2.5, 4.3, 5.6], "bonds_at_the_saddle": "Zr–Cl 3.36 Å", "log10_prefactor": 12.9}, {"step": "ZrCl3* + Cl* → ZrCl4*", "times": "3/4", "rev-vdW-DF2": [0.67, 0.88, 3.5, 5.2, 6.3], "r²SCAN+rVV10": [0.8, 0.85, 3.9, 5.5, 6.6], "optB88-vdW": [0.62, 0.77, 4.7, 6.1, 7.1], "RPBE": [0.74, 0.74, 4.6, 6.1, 7.1], "bonds_at_the_saddle": "Zr–Cl 3.19 Å", "log10_prefactor": 12.9}, {"step": "ZrCl4* → ZrCl4(g)", "times": "3/4", "rev-vdW-DF2": [1.64, 1.64, 0.9, 3.8, 5.8], "r²SCAN+rVV10": [1.64, 1.64, 1.0, 3.8, 5.8], "optB88-vdW": [1.61, 1.61, 1.2, 4.0, 6.0], "RPBE": [-0.02, 0.0, 13.0, 13.1, 13.1], "log10_prefactor": 18.2}, {"step": "CHC* → C2* + H*", "times": "3/4", "rev-vdW-DF2": [-0.05, 1.24, 1.3, 3.4, 4.9], "r²SCAN+rVV10": [-0.19, 1.27, 1.0, 3.1, 4.7], "optB88-vdW": [-0.07, 1.27, 1.1, 3.2, 4.7], "RPBE": [0.05, 1.32, 0.4, 2.7, 4.3], "bonds_at_the_saddle": "C–H 1.63 Å", "log10_prefactor": 14.3}, {"step": "2 H* → H2*", "times": "2", "rev-vdW-DF2": [0.97, 1.3, 0.1, 2.5, 4.1], "r²SCAN+rVV10": [1.15, 1.46, -1.6, 1.0, 2.9], "optB88-vdW": [0.96, 1.33, -0.2, 2.1, 3.8], "RPBE": [0.93, 1.29, 0.2, 2.5, 4.1], "bonds_at_the_saddle": "H–H 1.20 Å", "log10_prefactor": 13.8}, {"step": "H2* → H2(g)", "times": "2", "rev-vdW-DF2": [0.14, 0.14, 13.0, 13.1, 13.1], "r²SCAN+rVV10": [0.17, 0.17, 13.0, 13.1, 13.1], "optB88-vdW": [0.11, 0.11, 13.0, 13.1, 13.1], "RPBE": [-0.06, 0.0, 13.0, 13.1, 13.1], "log10_prefactor": 14.3}]}, "by_thermodynamics": {"about": "Each reactant's most favourable overall reaction by itself or with the film, whatever its rate, among the calculated solids and this network's gases, by rev-vdW-DF2's free energy at 300 °C.", "ZrCpCl3": {"reaction": "21/4 ZrSi2(s) + ZrCpCl3(g) → 11/2 ZrSi(s) + 5 SiC(s) + 3/4 ZrCl4(g) + 5/2 H2(g)", "electronic energy, and free energy at 200, 300 and 400 °C with each gas at 1 bar, in eV": {"rev-vdW-DF2": [-2.06, -3.41, -3.58, -3.75], "r²SCAN+rVV10": [-2.78, -4.14, -4.31, -4.47], "optB88-vdW": [-2.51, -3.87, -4.03, -4.2], "RPBE": [-0.85, -2.2, -2.37, -2.54]}, "agreement": "The functionals agree on the sign at 300 °C, where they differ by up to 1.94 eV, or 54% of its mean size."}, "SiH3CH3": {"reaction": "SiH3CH3(g) → SiC(s) + 3 H2(g)", "electronic energy, and free energy at 200, 300 and 400 °C with each gas at 1 bar, in eV": {"rev-vdW-DF2": [-0.01, -1.2, -1.38, -1.57], "r²SCAN+rVV10": [0.08, -1.11, -1.29, -1.48], "optB88-vdW": [0.03, -1.17, -1.35, -1.53], "RPBE": [0.6, -0.59, -0.77, -0.96]}, "agreement": "The functionals agree on the sign at 300 °C, where they differ by up to 0.61 eV, or 51% of its mean size."}}, "decomposition_in_the_gas": {"method": "Single points in Gaussian bases in our DFT code, on PBE0-D3(BJ) structures, for the single steps that a search with the learned potential OrbMol-v2 found likeliest. Saddles have transition-state theory's rates, and bonds that break without one a ceiling, from rejoining at every collision. The rates are for 10 Pa of the vapour in 100 Pa of N2, and are forward ones alone, so less is lost where the products rejoin. Surfaces, chains and routes of several steps aren't counted, and can be far faster. Against 5 measured rates of silanes' and aluminium alkyls' eliminations at high pressure, the rates were off by a mean factor of 18.1 in ωB97M-V, 19.8 in PBE0-D3(BJ) and 86.0 in r²SCAN-D4. As free-energy barriers, in ωB97M-V, 8 differences between them of over 0.2 eV (0.68 on average) were 29% off, and 100% had the right sign. So ωB97M-V missed our pass mark (tenfold, with differences under 50% off and 85% right in sign). No transition metal's rate was checked, nor the slowing at low pressure. These rates aren't in the simulation.", "ZrCpCl3": {"fastest_at_400_°C": "ZrCpCl3 → ZrCl3 + Cp", "log10 of a ceiling on the calculated channels' forward rate per second at 200, 300 and 400 °C": {"ωB97M-V": [-26.3, -18.4, -12.9], "PBE0-D3(BJ)": [-25.7, -17.9, -12.4], "r²SCAN-D4": [-24.3, -16.7, -11.4], "ωB97M(2)": [-27.6, -19.5, -13.8], "CCSD(T)": [-27.1, -19.1, -13.4]}}, "SiH3CH3": {"fastest_at_400_°C": "SiH3CH3 → SiHCH3 + H2", "doubts": ["This molecule is one of the check's. At 915 °C and high pressure, ωB97M-V's rate for single molecules is 1.8 times too slow."], "log10 of the calculated channels' forward rate per second at 200, 300 and 400 °C": {"ωB97M-V": [-14.1, -9.2, -5.7], "PBE0-D3(BJ)": [-12.9, -8.2, -4.9], "r²SCAN-D4": [-12.6, -7.9, -4.7], "ωB97M(2)": [-15.1, -10.0, -6.4], "CCSD(T)": [-14.6, -9.5, -6.0]}}}}, "simulated_growth": {"about": "Simulated every 25 °C. Growth is the metal's atoms a nm² in the last cycle, and counts from 0.15. It's unlimited, as in chemical vapour deposition, if it's over 30 or if a dose of the precursor by itself still deposits over a quarter as much after 200 to 1,900 s of it, on the shared steps, which lack any traps or routes that this cycle's add. That deposit may then still be changing, by tenfold or more. What one reactant deposits otherwise is named at about that share, and etching is a net loss of the metal. Such rates assume an endless supply of gas. Self-limited growth needn't be saturated, since the cycle may clear the residues that stop a reactant by itself. A window is where growth is self-limited, the metal's share of the deposit is within 9 at.% of the film's, the precursor doesn't go on depositing with its residues, and no foreign solid is named. One is named only if it's favoured at the end of every dose (in unlimited growth, of the precursor's), among the elements and the incomplete set of compounds, nearly all binary, that were calculated. The face also has to hold over one atom a nm² of each of its foreign elements, even if only in whole ligands, so a solid may be favoured within a window too. Of several, the one that gains most for each of its atoms is named, though another may be more stable. All four functionals put every checked deposition from a halide, a carbonyl or RuO4 too far uphill, by about half of its enthalpy's mean size, so a lack of growth, or etching, may be false even where they agree.", "doubt": "The precursor's carbon has no sink in the model's main runs, so any that stays shuts the face, and limits the growth by assumption. A lack of deposition by the precursor alone, or a window's upper end, is therefore no sign that it's stable. In the other limit, if its carbon can also become graphite with no barrier, which may be too easy, the precursor alone first goes on depositing at 450 °C in rev-vdW-DF2. Only bare C atoms and chains become graphite, so any other fragments can jam the face, and delay that by over 100 K.", "rev-vdW-DF2": {"outcomes": {"50 °C": "no growth of ZrSi2", "75 to 300 °C": "no growth of ZrSi2, with solid SiC favoured", "325 to 500 °C": "no growth of ZrSi2, with solid C favoured", "525 to 650 °C": "no growth of ZrSi2, with solid SiC favoured"}, "°C": [100, 150, 200, 250, 300, 350, 400], "Zr in a cycle": [0, 0, 0, 0, 0, 0, 0], "Si in a cycle": [0, 0, 0, 0, 0, 0, 0], "Zr from the precursor alone, with no sink for its carbon": [0, 0, 0, 0, 0, 0, 0], "Zr from the precursor alone, if its residues can form solids, and its carbon graphite, with no barrier": [0, 0, 0, 0, 0.011, 0.0082, 0.016], "C left in broken ligands by its first dose": [0, 0, 0, 0.0075, 0.15, 1.7, 12], "at_400_°C_where_the_cycles_give_no_growth": {"left_on_each_nm2": {"SiCH3*": 5.1, "CCC*": 4.5, "Si*": 3.8, "Zr(cyclo[CCHCHCHCH])*": 0.51}}}, "r²SCAN+rVV10": {"outcomes": {"50 to 75 °C": "no growth of ZrSi2", "100 to 350 °C": "no growth of ZrSi2, with solid SiC favoured", "375 to 550 °C": "no growth of ZrSi2, with solid C favoured", "575 to 650 °C": "no growth of ZrSi2, with solid SiC favoured"}, "°C": [100, 150, 200, 250, 300, 350, 400], "Zr in a cycle": [0, 0, 0, 0, 0, 0, 0], "Si in a cycle": [0, 0, 0, 0, 0, 0, 0], "Zr from the precursor alone, with no sink for its carbon": [0, 0, 0, 0, 0, 0, 0], "Zr from the precursor alone, if its residues can form solids, and its carbon graphite, with no barrier": [0, 0, 0, 0, 0, 0.01, 0.0061], "still_changing_in_the_last_cycle": "50 °C", "C left in broken ligands by its first dose": [0, 0, 0, 0, 0.022, 0.24, 3.7], "at_400_°C_where_the_cycles_give_no_growth": {"left_on_each_nm2": {"SiCH3*": 5.0, "CCC*": 4.4, "Si*": 4.1, "Zr(cyclo[CCHCHCHCH])*": 0.44}, "most_limiting_step": "The face is still slowly filling with C, of which the doses remove less than they bring."}}, "optB88-vdW": {"outcomes": {"50 to 300 °C": "no growth of ZrSi2, with solid SiC favoured", "325 to 500 °C": "no growth of ZrSi2, with solid C favoured", "525 to 650 °C": "no growth of ZrSi2, with solid SiC favoured"}, "°C": [100, 150, 200, 250, 300, 350, 400], "Zr in a cycle": [0, 0, 0, 0, 0, 0, 0], "Si in a cycle": [0, 0, 0, 0, 0, 0, 0.006], "Zr from the precursor alone, with no sink for its carbon": [0, 0, 0, 0, 0, 0, 0], "Zr from the precursor alone, if its residues can form solids, and its carbon graphite, with no barrier": [0, 0, 0, 0, 0.011, 0.0085, 0.057], "C left in broken ligands by its first dose": [0, 0, 0, 0.0082, 0.12, 1.2, 11], "at_400_°C_where_the_cycles_give_no_growth": {"left_on_each_nm2": {"SiCH3*": 5.1, "CCC*": 4.5, "Si*": 3.7, "cyclo[CCCHCHCH]*": 0.36}, "most_limiting_step": "None was confirmed. Making Zr(cyclo[CCHCHCHCH])* → Zr* + cyclo[CCHCHCHCH]* ten times faster both ways raises the growth a few cycles later from 0.0028 to 0.015, the most of 16 tried that pile up no residue, but that gain fades. Over the last 20 of 200 more cycles the mean growth is 4.8e-10 with that haste, and 0.00051 without. No other step was followed so long."}}, "RPBE": {"outcomes": {"50 to 250 °C": "no growth of ZrSi2", "275 to 300 °C": "no growth of ZrSi2, with solid SiC favoured", "325 to 500 °C": "no growth of ZrSi2, with solid C favoured", "525 to 650 °C": "no growth of ZrSi2, with solid SiC favoured"}, "°C": [100, 150, 200, 250, 300, 350, 400], "Zr in a cycle": [0, 0, 0, 0, 0, 0, 0], "Si in a cycle": [0, 0, 0, 0.007, 0.018, 0.032, 0], "Zr from the precursor alone, with no sink for its carbon": [0, 0, 0, 0, 0, 0, 0], "Zr from the precursor alone, if its residues can form solids, and its carbon graphite, with no barrier": [0, 0, 0, 0, 0, 0, 0], "still_changing_in_the_last_cycle": "350 to 375 °C", "C left in broken ligands by its first dose": [0, 0, 0, 0, 0, 0, 0], "at_400_°C_where_the_cycles_give_no_growth": {"left_on_each_nm2": {"Si*": 7.4, "CCC*": 1.2, "C*": 0.97, "SiCH3*": 0.19}, "most_limiting_step": "The face is still slowly filling with C, of which the doses remove less than they bring."}}, "rev-vdW-DF2, if every adsorbate crowds every other": {"50 °C": "no growth of ZrSi2", "75 to 200 °C": "no growth of ZrSi2, with solid SiC favoured", "225 to 450 °C": "no growth of ZrSi2, with solid C favoured", "475 to 650 °C": "no growth of ZrSi2"}, "rev-vdW-DF2, if a metal atom can join or leave the film with one halogen, as at a kink": {"50 °C": "no growth of ZrSi2", "75 to 300 °C": "no growth of ZrSi2, with solid SiC favoured", "325 to 500 °C": "no growth of ZrSi2, with solid C favoured", "525 to 650 °C": "no growth of ZrSi2, with solid SiC favoured"}}, "one_simulated_cycle": {"about": "Cycle 100 of rev-vdW-DF2's simulation at 400 °C, on each nm². Only the largest amounts are given.", "doses": [{"dose": "ZrCpCl3", "gases_given_off_less_taken_up": {}, "left_after_its_purge": {"SiCH3*": 5.1, "CCC*": 4.5, "Si*": 3.8, "Zr(cyclo[CCHCHCHCH])*": 0.51, "cyclo[CCCHCHCH]*": 0.17, "CHCC*": 0.055}, "change_in_solids": {}}, {"dose": "SiH3CH3", "gases_given_off_less_taken_up": {"H2(g)": 0.0065}, "left_after_its_purge": {"SiCH3*": 5.1, "CCC*": 4.5, "Si*": 3.8, "Zr(cyclo[CCHCHCHCH])*": 0.51, "cyclo[CCCHCHCH]*": 0.17, "CHCC*": 0.058}, "change_in_solids": {}}]}, "simulated_window_up_to_400_°C": {"rev-vdW-DF2": "none", "r²SCAN+rVV10": "none", "optB88-vdW": "none", "RPBE": "none", "agreement": "No functional has one.", "rev-vdW-DF2, if every adsorbate crowds every other": "none", "rev-vdW-DF2, if a metal atom can join or leave the film with one halogen, as at a kink": "none"}}